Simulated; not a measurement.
{"formula": "KCdRuCl6", "space_group": "P312", "property": "orbital make-up of the electronic states", "method": {"name": "r²SCAN+rVV10, with Löwdin's projections of the states", "program": "our DFT code", "known_error": "In our tests on 61 crystals, our DFT code and VASP agreed within 0.05 eV on a centre and 1 point on a share nine times in ten, but another choice of orbitals often changes a share by 10 to 60% of itself, and typically moves a centre by 0.1 eV, or by 0.3 for an early metal's d and 0.7 for a metal's p."}, "notes": ["Our DFT code projects the states on free atoms' orbitals, made orthogonal by Löwdin's method, and our own script averages over energy, so counts and shares are approximate.", "A shell's centre is the mean energy of the middle 80% of its filled states, over all its element's atoms, and its marks are the means around their 10% and 90% points. Its count includes its share of the bonds, so a formally empty shell has one too.", "In our tests against measurement (in arXiv:1505.05245 and arXiv:2007.11150), r²SCAN put the d states of Zn and Cd 1.6 to 3.2 eV too high.", "Energies are from the valence-band top, and states are counted down to −12 eV, or −17 for K 3p, Cd 4d and Cl 3p. A shell may have gaps between its marks, so its centre is a mean and needn't be a level. Weight in a distant band can pull a mark far out, and the centre too.", "The shares of the highest filled and the lowest empty state are means over any states that are degenerate with them. Those within 0.3 eV can differ, since a flatter band nearby can outweigh that state.", "The rest of the states lies in shells that aren't named, such as most elements' outer s, or in no orbital, as between the atoms. Most metals' empty p shells aren't projected on, so their neighbours' counts and shares take in part of that weight.", "The remaining notes are on the crystal's structure and ground state.", "Without a U, the gap in r²SCAN+rVV10 of a compound with moments on an open d shell can be several times too narrow.", "r²SCAN+rVV10 can choose the wrong magnetic order, or give one to a crystal that really has none."], "caution": "The crystal's structure or ground state is in some doubt; see the notes after the results.", "structure": {"cell": {"a": 6.523, "c": 6.643}, "sites": [["K", "1a", 0, 0, 0], ["Cd", "1d", "1/3", "2/3", 0.5], ["Ru", "1f", "2/3", "1/3", 0.5], ["Cl", "6l", 0.3751, 0.0302, 0.2952]], "relaxed_in": "r²SCAN+rVV10", "starting_structure": "a calculated one from the Alexandria database"}, "values": {"filled_shells": {"K 3p": {"electrons_per_atom": 6.0, "centre_eV": -12.8, "lower_mark_eV": -12.8, "upper_mark_eV": -12.8}, "Cd 4d": {"electrons_per_atom": 10.0, "centre_eV": -7.97, "lower_mark_eV": -8.1, "upper_mark_eV": -7.4}, "Ru 4d": {"electrons_per_atom": 6.5, "centre_eV": -2.31, "lower_mark_eV": -4.9, "upper_mark_eV": -0.1}, "Cl 3p": {"electrons_per_atom": 5.5, "centre_eV": -3.21, "lower_mark_eV": -5.0, "upper_mark_eV": -1.7}}, "shares_within_0.3_eV_of_the_valence_band_top_percent": {"Ru 4d": 71, "Cl 3p": 26, "the rest": 3}, "shares_within_0.3_eV_of_the_conduction_band_bottom_percent": {"Ru 4d": 78, "Cl 3p": 18, "the rest": 3}, "shares_of_the_highest_filled_state_percent": {"Ru 4d": 70, "Cl 3p": 29, "the rest": 1}, "shares_of_the_lowest_empty_state_percent": {"Ru 4d": 79, "Cl 3p": 16, "the rest": 5}}, "ground_state": {"method": "r²SCAN+rVV10", "program": "our DFT code", "energy_above_hull_meV_per_atom": 36, "magnetic_order": "antiferromagnetic"}, "notes_on_the_results": {"notes": ["The highest energy at which K 3p holds most of the states is −12.74 eV, and the next band begins 4.60 eV above that.", "The remaining notes are on the crystal's structure and ground state.", "The ground state leaves out spin–orbit coupling, which is strong on Ru, and can change or remove the moments, and with them the order and any gap."]}, "run_times": {"this_property": ["Our DFT code, r²SCAN+rVV10 single point with density of states (18 atoms, 5×5×5 k-mesh, 10×10×10 k-mesh for the density of states, spin-polarised): 6.2 min on 16 vCPUs (Intel Xeon)."]}}